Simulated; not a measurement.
{"formula": "ScCu3Ge2", "space_group": "C2/m", "property": "orbital make-up of the electronic states", "method": {"name": "r²SCAN, with Löwdin's projections of the states", "program": "our DFT code", "known_error": "In our tests on 61 crystals, our DFT code and VASP agreed within 0.05 eV on a centre and 1 point on a share nine times in ten, but another choice of orbitals often changes a share by 10 to 60% of itself, and typically moves a centre by 0.1 eV, or by 0.3 for an early metal's d and 0.7 for a metal's p."}, "notes": ["Our DFT code projects the states on free atoms' orbitals, made orthogonal by Löwdin's method, and our own script averages over energy, so counts and shares are approximate.", "A shell's centre is the mean energy of the middle 80% of its filled states, over all its element's atoms, and its marks are the means around their 10% and 90% points. Its count includes its share of the bonds, so a formally empty shell has one too.", "Energies are from the Fermi level, and states are counted down to −12 eV, or −17 for Sc 3d, Ge 4s and Ge 4p. A shell may have gaps between its marks, so its centre is a mean and needn't be a level. Weight in a distant band can pull a mark far out, and the centre too.", "Densities of states are of both spins, and are converged to about 5%, except beside narrow peaks and in dips. Those at the Fermi level are averaged over about 0.1 eV, so beside a steep edge they take in its tail.", "The rest of the states lies in shells that aren't named, such as most elements' outer s, or in no orbital, as between the atoms. Most metals' empty p shells aren't projected on, so their neighbours' counts and shares take in part of that weight.", "The d shell of Sc is wide enough to take in part of the neighbours' states, so its weight in the filled states and at the Fermi level can be too high."], "structure": {"cell": {"a": 14.861, "b": 3.956, "c": 6.373, "beta": 109.87}, "sites": [["Sc", "4i", 0.1196, 0, 0.1696], ["Cu", "4i", 0.0718, 0, 0.6778], ["Cu", "4i", 0.3069, 0, 0.0979], ["Cu", "4i", 0.3619, 0, 0.5084], ["Ge", "4i", 0.2354, 0, 0.6939], ["Ge", "4i", 0.483, 0, 0.1858]], "relaxed_in": "r²SCAN", "starting_structure": "a calculated one from the Alexandria database"}, "values": {"filled_shells": {"Sc 3d": {"electrons_per_atom": 2.0, "centre_eV": -2.38, "lower_mark_eV": -7.0, "upper_mark_eV": -0.4}, "Cu 3d": {"electrons_per_atom": 9.7, "centre_eV": -3.51, "lower_mark_eV": -4.7, "upper_mark_eV": -2.3}, "Ge 4s": {"electrons_per_atom": 1.5, "centre_eV": -9.26, "lower_mark_eV": -11.2, "upper_mark_eV": -3.3}, "Ge 4p": {"electrons_per_atom": 3.4, "centre_eV": -3.65, "lower_mark_eV": -6.6, "upper_mark_eV": -0.8}}, "states_at_the_fermi_level_per_eV_per_atom": 0.28, "mean_states_per_eV_per_atom_in_ranges_from_the_fermi_level": {"−1.5 to 0 eV": 0.41, "−0.3 to 0 eV": 0.29, "0 to 0.3 eV": 0.24, "0 to 1.5 eV": 0.32}, "shares_at_the_fermi_level_percent": {"Ge 4p": 36, "Sc 3d": 31, "Cu 3d": 18, "Ge 4s": 4, "the rest": 11}, "states_at_the_fermi_level_per_eV_per_atom_of_its_element": {"Sc 3d": 0.51, "Cu 3d": 0.1, "Ge 4s": 0.031, "Ge 4p": 0.3}}, "ground_state": {"method": "r²SCAN", "program": "our DFT code", "energy_above_hull_meV_per_atom": 55, "magnetic_order": "none"}, "notes_on_the_results": {"notes": ["Within 1.5 eV of the Fermi level the density of states, per eV and atom and averaged over about 0.1 eV, is highest (0.54) at the lower end of that range. Within 1.5 eV of the Fermi level it is lowest (0.19) at +0.40 eV."]}, "run_times": {"this_property": ["Our DFT code, r²SCAN single point with density of states (12 atoms, 486 k-points, 3,179-point k-mesh for the density of states): 57 s on 16 vCPUs (AMD EPYC)."]}}